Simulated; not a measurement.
{"formula": "SrAg7F12", "space_group": "Cm", "property": "relaxed structure and formation energy", "method": {"name": "r²SCAN", "program": "dft", "known_error": "On oxides and halides in our tests, it missed measured formation enthalpies by 0.07 eV per atom and volumes by 1% on average. Its competing phases and elements may have used any of our builds. Put on one zero, their energies agreed within 0.13 meV per atom in nine of ten, but about one magnetic run in fifty ended in another state."}, "notes": ["A learned potential took the relaxation's first steps, and DFT finished it. No distortion of lower symmetry was looked for, except any that an order of spins or orbitals brings, so the crystal may be unstable against one.", "The hull is built from a list of measured and predicted phases of these elements, in the same method. Most of those were relaxed by a learned potential and then loosely by DFT, which in a few left the potential's cell as it was.", "In our tests the cohesive energies of 22 transition metals missed by 0.4 eV per atom on average, and a compound carries its elements' errors in proportion.", "A label such as Ag1 counts that element's sites, in the structure's order.", "The formation energy is relative to fcc Ag, fcc Sr (ferromagnetic in r²SCAN, unlike the real metal; the moments lower that metal by about 8 meV per Sr atom) and F₂ molecules.", "Without a U, r²SCAN can turn an insulating oxide or halide with moments into a metal.", "r²SCAN can give a metal moments that are too large, or that the real one lacks, and can choose the wrong order."], "caution": "Some of these results are doubtful; see the notes after them.", "values": {"formation_energy_eV_per_atom": -1.663, "energy_above_hull_meV_per_atom": 45, "cohesive_energy_eV_per_atom": 3.28, "band_gap_eV": 0.0, "states_at_fermi_level_per_eV_per_atom": 0.09, "unenhanced_sommerfeld_coefficient_mJ_per_K2_per_mol_of_atoms": 0.22, "density_g_per_cm3": 5.9, "volume_Å3_per_atom": 15.07, "magnetic_order": "antiferromagnetic", "kind_of_order_is_decided_in_this_method": false, "net_moment_μB_per_formula_unit": 0.0, "dimensions_of_bonding": 3, "is_polar": true, "nearest_neighbours_Å": {"Ag–F": 2.1, "Sr–F": 2.5}, "neighbours": {"Ag1": "4 F (2 at 2.18 to 2.20 and 2 at 2.51 to 2.53 Å, the nearest two 170° apart) [AgF₄ square, uneven bonds, angles 73 to 117°]", "Ag2": "6 F at 2.37 to 2.73 Å [distorted AgF₆ trigonal prism]", "Ag3": "7 F (4 at 2.37 to 2.39 and 3 at 2.79 to 2.88 Å)", "Ag4": "6 F at 2.20 to 2.47 Å [AgF₆ octahedron, uneven bonds, angles 74 to 108°]", "Ag5": "6 F at 2.10 to 2.45 Å [AgF₆ octahedron, uneven bonds, angles 77 to 113°]", "Sr": "11 F (9 at 2.50 to 2.68 and 2 at 3.18 Å) [1 more F at 3.42 Å]", "F1": "4 Ag (1 at 2.20, 2 at 2.45 and 1 at 2.73 Å) and 1 Sr at 2.58 Å", "F2": "4 Ag (2 at 2.22, 1 at 2.53 and 1 at 2.88 Å, the nearest two 158° apart) and 1 Sr at 2.66 Å", "F3": "3 Ag (1 at 2.18 and 2 at 2.43 Å) and 1 Sr at 2.50 Å", "F4": "4 Ag (2 at 2.20, 1 at 2.50 and 1 at 2.51 Å, the nearest two 161° apart)", "F5 and F8": "3 Ag (1 at 2.10 to 2.11 and 2 at 2.37 to 2.47 Å) and 1 Sr at 2.66 to 2.68 Å", "F6": "4 Ag (3 at 2.18 to 2.37 and 1 at 2.79 Å) and 1 Sr at 3.18 Å", "F7": "3 Ag (1 at 2.16, 1 at 2.22 and 1 at 2.43 Å) and 1 Sr at 2.66 Å"}, "shortest_distances_of_other_pairs_Å": {"Ag–Ag": 3.33, "Ag–Sr": 3.52}, "lowest_mixture_of_other_formulas": [{"formula": "Ag3F4", "space_group": "I-42d", "share_of_atoms": 0.7, "formation_energy_eV_per_atom": -1.241, "structure_is_by_analogy": true}, {"formula": "SrAgF4", "space_group": "I4/mcm", "share_of_atoms": 0.3, "formation_energy_eV_per_atom": -2.799, "structure_is_by_analogy": true}], "energy_above_that_mixture_meV_per_atom": 45}, "structure": {"cell": {"a": 11.342, "b": 8.696, "c": 8.218, "beta": 131.95}, "sites": [["Ag", "2a", 0, 0, 0], ["Ag", "2a", 0.0107, 0, 0.4388], ["Ag", "2a", 0.4519, 0, 0.9593], ["Ag", "4b", 0.2536, 0.2503, 0.0053], ["Ag", "4b", 0.2614, 0.2579, 0.5104], ["Sr", "2a", 0.4834, 0, 0.4771], ["F", "2a", 0.206, 0, 0.3538], ["F", "2a", 0.244, 0, 0.0458], ["F", "2a", 0.7707, 0, 0.6652], ["F", "2a", 0.7948, 0, 0.0317], ["F", "4b", 0.0308, 0.3388, 0.2504], ["F", "4b", 0.1899, 0.1941, 0.6904], ["F", "4b", 0.3473, 0.2757, 0.3433], ["F", "4b", 0.4866, 0.1606, 0.7579]], "relaxed_in": "r²SCAN", "before_relaxation": {"source": "a calculated one from the Alexandria database", "space_group": "Im-3", "cell": {"a": 8.592}, "sites": [["Ag", "6b", 0, 0.5, 0.5], ["Ag", "8c", 0.25, 0.25, 0.25], ["Sr", "2a", 0, 0, 0], ["F", "24g", 0, 0.1675, 0.2815]]}}, "notes_on_the_results": {"notes": ["The states at the Fermi level are averaged over about 0.1 eV. Its bands overlap so little that this average may be what gives it most of them, so they and the Sommerfeld coefficient are only rough.", "The crystal's relaxation began in space group Im-3 with 20 atoms in the primitive cell, and didn't keep that symmetry.", "Through its 4 to 7 F, each Ag shares faces with 0 to 2 Ag and 0 to 2 Sr, edges with 1 to 6 Ag and 0 to 2 Sr, and corners with 4 to 10 Ag and 0 to 2 Sr. Through its 11 F, Sr shares faces with 7 Ag, edges with 6 Ag, and corners with 4 Ag.", "Another structure of this formula, one from Alexandria in space group Im-3, lies 7 meV per atom above the crystal.", "The magnetic order is undecided, since the lowest states are too close to rank with confidence.", "Against the structure on which the magnetic orders were first compared, the lowest one's relaxation strains the crystal by up to 5.4% and shifts atoms by up to 0.60 Å.", "Any gap is under 0.05 eV, as the valence and conduction bands touch or nearly do. They are at most 0.01 eV apart."]}, "run_times": {"relaxation_and_ground_state": ["The learned potential PET-MAD, first guess at the structure, which DFT may not use (20 atoms): 10 s on 4 vCPUs (Intel Xeon).", "r²SCAN single point, 8 runs (20 atoms): from 8 s (5×5×5 k-mesh, light settings) to 76 s (8×8×8 k-mesh, spin-polarised) on 4 vCPUs, summing to 2.9 min.", "r²SCAN single point, 11 runs (spin-polarised): from 9 s (20 atoms, 5×5×5 k-mesh, light settings) to 4.5 min (40 atoms, 256 k-points) on 16 vCPUs, summing to 14 min.", "r²SCAN relaxation, 3 runs (spin-polarised): from 16 s (20 atoms, 5×5×5 k-mesh, 6 steps) to 9.1 min (40 atoms, 256 k-points, 19 steps) on 16 vCPUs (AMD EPYC), summing to 16 min.", "r²SCAN single point with band energies, 2 runs (40 atoms, 256 k-points, spin-polarised): 2.0 min (bands at 25 k-points) and 6.5 min (bands at 126 k-points) on 16 vCPUs (AMD EPYC).", "r²SCAN single point with band energies (40 atoms, 256 k-points, bands at 15 k-points, spin-polarised): 9 s on one H100 GPU.", "Together these used 11 vCPU-hours and 9 s of an H100."]}}